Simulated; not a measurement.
{"formula": "RbCuPuS3", "space_group": "Cmcm", "property": "refractive index and optical absorption", "method": {"name": "r²SCAN+rVV10 by independent particles, moved to HSE06's gap, without excitons, local fields, phonons or spin–orbit coupling", "program": "dft", "known_error": "We have no test on magnets, and in our tests on 54 other crystals with direct gaps over 1.2 eV, it missed the refractive index measured below the gap by 3% on average."}, "notes": ["Spin–orbit coupling, which is left out, splits a partly filled f shell, and may change the gap and this spectrum markedly.", "The onsets share the error of HSE06's gap. We have no test on such magnets, and in our tests on four magnetic dioxides of actinides HSE06 missed the measured gap by 0.3 eV on average.", "Coordinates of k are in the reciprocal axes of the conventional cell.", "The remaining notes are on the crystal's structure and ground state.", "A partly filled 5f shell has several states in r²SCAN, and a calculation can end in one that is up to 0.1 eV per atom above the lowest, with another gap and another ranking of the magnetic orders.", "r²SCAN puts the filled 5f levels of plutonium too high and the empty ones too low, so the real gap may be much wider than r²SCAN's.", "r²SCAN+rVV10 can choose the wrong magnetic order, or give one to a crystal that really has none."], "caution": "Some of these results are doubtful; see the notes after them.", "structure": {"cell": {"a": 3.985, "b": 14.242, "c": 10.271}, "sites": [["Rb", "4c", 0, 0.2587, 0.25], ["Cu", "4c", 0, 0.5359, 0.25], ["Pu", "4a", 0, 0, 0], ["S", "4c", 0, 0.9439, 0.25], ["S", "8f", 0, 0.3801, 0.5605]], "relaxed_in": "r²SCAN+rVV10", "starting_structure": "a calculated one from the Alexandria database"}, "values": {"refractive_index_at_long_wavelengths": 2.61, "electronic_permittivity": 6.89, "refractive_index_at_589_nm": 3.17, "refractive_index_at_589_nm_by_polarisation": {"along a": 3.46, "along b": 2.38, "along c": 3.68}, "birefringence_at_long_wavelengths": 0.68, "birefringence_at_589_nm": 1.301, "abbe_number": null, "onset_of_direct_absorption_at_1_per_μm_eV": 1.71, "onset_above_band_gap_eV": 0.42, "onset_of_direct_absorption_at_10_per_μm_eV": 1.85, "direct_absorption_at_589_nm_per_μm": 15, "efficiency_of_an_ideal_solar_cell_0.5_μm_thick_by_direct_absorption_percent": 20.3}, "ground_state": {"method": "r²SCAN+rVV10", "program": "dft", "energy_above_hull_meV_per_atom": 0, "magnetic_order": "ferromagnetic", "kind_of_order_is_decided_in_this_method": false}, "notes_on_the_results": {"notes": ["Every transition is moved up by 1.07 eV, which makes the least direct gap 1.56 eV, as in HSE06. The band gap in HSE06 is 1.29 eV, and without phonons nothing is absorbed between the two.", "The transition across r²SCAN+rVV10's least direct gap, at a point near k = (0.22, 0, 0), is forbidden or nearly so: its Kane energy 2|p|²/m is under 0.01 eV. No transition at that point up to 3.0 eV higher has a mean Kane energy of 1 eV.", "Some polarisation reaches 1 per μm at 1.69 eV, and at 1.97 eV all of them do, a spread of 0.28 eV. By axis, it is first reached at 1.69 eV along a, 1.97 eV along b and 1.73 eV along c.", "Up to 9 eV, the mean ε₂, smoothed by 0.1 eV, has peaks of 7.9 at 2.2 eV, 3.2 at 3.9 eV and 4.9 at 5.9 eV.", "Light of 589 nm lies above the direct gap, so the index there is the real part of a complex one, which we haven't tested and which can change fast with the wavelength. The mean index doesn't rise from 656 nm to 486, where it is 3.41 and 2.15, so it has no Abbe number.", "The mean indices, the absorption, its onsets and the efficiency are from n and k averaged over the three principal polarisations, whose permittivities are the eigenvalues of the complex tensor. The electronic permittivity is the mean of those eigenvalues in the static limit, and so needn't be the mean index squared. At 589 nm the three polarisations have indices of 2.38, 3.46 and 3.68, and coefficients 4πk/λ of 1.5, 14 and 30 per μm. Where the polarisations differ much, a real film or powder can be far from their mean, depending on its grains' size and orientation.", "Sunlight (AM1.5G) offers 36.1 mA/cm² above the band gap of 1.29 eV, of which a film 500 nm thick on a mirror, with no reflection at its front, absorbs 22.5 by direct transitions. With only the radiative loss of a perfect absorber with that gap, a film's efficiency would be 20.3%. That is as uncertain as the absorption near the edge.", "The shift exceeds the gap that it corrects, so the strength of the absorption near the edge is uncertain. Where that absorption is strong, the index is uncertain too, even at long wavelengths. In a magnet one shift for all transitions is crude, and those within an ion's own shell, which colour many such crystals, are missing. With Pu, spin–orbit coupling could lower the edge by anything from almost nothing to about 1.2 eV, and no value from this spectrum is corrected for that. If p, d or f levels of Pu form a band edge, spin–orbit coupling mixes them, which can brighten a weak or forbidden transition, though not one that parity forbids, and can shrink the spread between polarisations. r²SCAN+rVV10 misplaces the f levels of Pu, so the transitions from or to them are unreliable.", "The remaining notes are on the crystal's structure and ground state.", "The ground state's moments on plutonium are the spins alone, without the orbital moments that spin–orbit coupling brings. The real moments on plutonium, and their order, may be quite different, or they may vanish.", "The magnetic order is undecided, since the lowest states are too close to rank with confidence."]}, "run_times": {"this_property": ["HSE06 single point with band energies, 2 runs (12 atoms, 24 k-points, bands at 4 k-points, spin-polarised): 5.0 to 6.9 min each on 16 vCPUs (Intel Xeon).", "PBEsol+U single point, 3 runs (12 atoms, 10 k-points, spin-polarised): 21 to 81 s each on 4 vCPUs (Intel Xeon), summing to 2.2 min.", "PBEsol+U search for the lowest filling of the orbitals (12 atoms, 10 k-points, spin-polarised, light settings): 2.5 min on 4 vCPUs (Intel Xeon).", "r²SCAN+rVV10 single point with independent-particle optics, 2 runs (12 atoms, 144 k-points, spin-polarised): 97 s (1 k-point for the optics, 40 empty bands) and 7.8 min (78 empty bands, k·p interpolation between the k-points) on 16 vCPUs (Intel Xeon).", "Together these used 6.0 vCPU-hours."]}}